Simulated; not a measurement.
{"formula": "Ti6CoIn2", "space_group": "P-62m", "property": "altermagnetism and spin splitting", "method": {"name": "r²SCAN", "program": "dft", "known_error": "Its classing of a given order agreed with a second analysis for all 137 antiferromagnets in our tests, so it is as sure as the calculated order and structure."}, "notes": ["The remaining notes are on the crystal's structure and ground state.", "r²SCAN puts the magnetic metals Cr, Fe and Co too low in energy beside many of their compounds, so one that has been made can seem unstable, most of all where that element is among its competing phases.", "r²SCAN can give a metal moments that are too large, or that the real one lacks, and can choose the wrong order."], "caution": "The crystal's structure or ground state is in some doubt; see the notes after the results.", "values": {"is_altermagnet": false, "largest_spin_moment_within_a_sphere_μB": 0.87}, "structure": {"cell": {"a": 7.627, "c": 3.15}, "sites": [["Ti", "3f", 0.3749, 0, 0], ["Ti", "3g", 0.7602, 0, 0.5], ["Co", "1a", 0, 0, 0], ["In", "2d", "1/3", "2/3", 0.5]], "relaxed_in": "r²SCAN", "starting_structure": "a calculated one from the Alexandria database"}, "ground_state": {"method": "r²SCAN", "program": "dft", "energy_above_hull_meV_per_atom": 57, "magnetic_order": "antiferromagnetic"}, "notes_on_the_results": {"notes": ["In the calculated order, spins are opposed in all of the Ti1–Ti1 pairs at 3.15 Å and in 2/3 at 4.16 Å. An element's sites are numbered as they come in the structure. The real crystal's pattern can be another.", "It isn't an altermagnet, since a translation takes one spin's atoms to the other's, which makes the two spins' bands the same at every k-point. None of the orders that were searched is one.", "The remaining notes are on the crystal's structure and ground state.", "In its magnetic order, a distortion strains the crystal by up to 0.2%, which is averaged out in the structure that is given."]}}